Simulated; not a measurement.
{"formula": "LiGaGeO4", "space_group": "R-3", "property": "spin–orbit splittings at the band edges", "method": {"name": "r²SCAN with spin–orbit coupling", "program": "dft", "known_error": "In our tests on 11 semiconductors with no atom heavier than tellurium, r²SCAN's split-off energies were typically 5% under the measured ones (in Carrier and Wei, arXiv:cond-mat/0403409), while its gaps are usually too narrow, and its spin splittings have had only one test against measurement (Sakano et al., arXiv:1205.3005)."}, "notes": ["The bands, and so the gap, were made self-consistent with spin–orbit coupling, with no atom moved.", "The crystal has an inversion, which with time reversal keeps every level twofold, so no band's spins are split.", "Coordinates of k are in the reciprocal axes of the conventional cell.", "The remaining notes are on the crystal's structure and ground state.", "A real form can lie above another if it is made at high pressure or temperature. DFT can also misrank two forms, as r²SCAN puts rutile above anatase, and hcp Co above bcc.", "The gap in r²SCAN is typically 20 to 30% too narrow, by our tests."], "values": {"r²SCAN_gap_without_the_coupling_eV": 3.56, "r²SCAN_gap_with_the_coupling_eV": 3.56, "valence_top_at": "near k = (0.04, 0, 0.42)", "conduction_bottom_at": "Γ", "valence_spin_splitting_meV": 0, "valence_spin_splitting_coefficient_α_eV_Å": 0, "conduction_spin_splitting_meV": 0, "conduction_spin_splitting_coefficient_α_eV_Å": 0}, "structure": {"cell": {"a": 13.945, "c": 9.292}, "sites": [["Li", "18f", 0.0216, 0.2105, 0.2453], ["Ga", "18f", 0.0168, 0.2125, 0.9184], ["Ge", "18f", 0.0222, 0.2159, 0.5814], ["O", "18f", -0.0058, 0.6605, 0.7633], ["O", "18f", 0.0805, 0.2073, 0.743], ["O", "18f", 0.0966, 0.2203, 0.0744], ["O", "18f", 0.0948, 0.2071, 0.4297]], "relaxed_in": "r²SCAN", "starting_structure": "a measured one from the Crystallography Open Database"}, "ground_state": {"method": "r²SCAN", "program": "dft", "energy_above_hull_meV_per_atom": 32, "magnetic_order": "none"}, "notes_on_the_results": {"notes": ["Without the coupling, neither edge is a threefold level that lies clear of the other bands, so no split-off energy is given.", "The remaining notes are on the crystal's structure and ground state.", "The crystal lies 32 meV per atom above another structure of this formula, one built by analogy with a form of LiGaSiO₄, in space group R3."]}, "run_times": {"this_property": ["r²SCAN+SOC single point with band energies (42 atoms, 3×3×3 k-mesh, with a search for the band edges over many further k-points): 26 s on 16 vCPUs (AMD EPYC)."]}}